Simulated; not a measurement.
{"formula": "BaTa6O16", "space_group": "Amm2", "property": "point defect", "of": {"defect": "Ba vacancy"}, "method": {"name": "HSE06 supercell at one k-point, with the atoms held where r²SCAN left them after a search in PBEsol, and corrected for its size", "program": "VASP 6.6.1, with our DFT code for the band gap and the permittivities, and pydefect 0.10.1 for the correction", "known_error": "This sort of defect wasn't checked systematically, but donors' levels deeper than 0.1 eV were 0.3 eV from measured ones on average, and anion vacancies' 0.5 eV; it binds localised holes less deeply than our study in r²SCAN, by up to 2 eV in the widest gaps."}, "notes": ["Charges from +2 to −2 were calculated, in a supercell of 69 atoms whose images lie 9.9 Å apart. There, at one mean-value k-point, away from Γ, VASP relaxed 32 defect structures with PBEsol, and then, with r²SCAN, the best at each charge that the defect held. A relaxation stops, often at its first step in the second functional, once it is predicted to gain under 4 meV more in the first or 8 meV in the second, and that gain is counted. One that runs out of steps may have up to 50 meV left. The size correction (after Kumagai and Oba) uses a static permittivity taken as 49 to over 200 by axis. In our DFT code's perturbation theory with r²SCAN a polar vibration is imaginary, at 55i cm⁻¹, so the crystal has no static permittivity of its own, and that vibration is taken as real and very soft.", "Only the nearest neighbours are listed, so longer bonds may be left out.", "In such a compound of Ta, HSE06's gap may be too wide as well as too narrow, and the levels' depths err with it.", "The remaining notes are on the crystal's structure and ground state.", "The gap in r²SCAN is typically 20 to 30% too narrow, by our tests."], "caution": "Some of these results are doubtful; see the notes after them.", "structure": {"cell": {"a": 3.882, "b": 10.283, "c": 15.124}, "sites": [["Ba", "2a", 0, 0, -0.0001], ["Ta", "2b", 0.5, 0, 0.1943], ["Ta", "2b", 0.5, 0, 0.4074], ["Ta", "4e", 0.5, 0.1852, 0.5848], ["Ta", "4e", 0.5, 0.1858, 0.8334], ["O", "2a", 0, 0, 0.1856], ["O", "2a", 0, 0, 0.4032], ["O", "2b", 0.5, 0, 0.5427], ["O", "2b", 0.5, 0, 0.8777], ["O", "4d", 0, 0.1763, 0.8515], ["O", "4d", 0, 0.1908, 0.5812], ["O", "4e", 0.5, 0.1225, 0.2944], ["O", "4e", 0.5, 0.1269, 0.0951], ["O", "4e", 0.5, 0.1504, 0.7112], ["O", "4e", 0.5, 0.1983, 0.4473]], "relaxed_in": "r²SCAN", "starting_structure": "a calculated one from the Materials Project"}, "values": {"host_band_gap_eV": 3.7, "stable_charges": null, "transition_levels": [{"charges": "+2/+1", "above_valence_band_eV": null, "below_conduction_band_eV": null}, {"charges": "+1/-2", "above_valence_band_eV": null, "below_conduction_band_eV": null}]}, "ground_state": {"method": "r²SCAN", "program": "our DFT code", "energy_above_hull_meV_per_atom": 7, "magnetic_order": "none"}, "notes_on_the_results": {"notes": ["By its imaginary polar vibration the perfect crystal would distort at 0 K, and these numbers are for the undistorted form.", "VASP then ran HSE06 on five of the defect's structures and on the perfect cell, with the atoms held. Those are the states that were stable in r²SCAN or might become so, and the hybrid hasn't tested any other charge. The valence-band top is the perfect cell's highest level, moved by r²SCAN's step from its k-point to the true top, and the gap of 3.7 eV is HSE06's by our DFT code. These values leave out spin–orbit coupling, which narrows the ground state's gap by 0.02 eV.", "As the Fermi level rises through the gap, the defect's charge seems to go from +2 to +1, then −2. (+2/+1) isn't settled, and came out 0.18 eV above the valence-band top and 3.51 eV below the conduction-band bottom. (+1/−2) isn't settled: at a charge of −1, the study in r²SCAN, with self-interaction taken out, traps its hole, and the hybrid binds it less than that study does, and by under 0.6 eV if at all, on a structure from that study. Whatever that state's energy, the charges 0 and −2 cross 0.22 eV above the valence-band top and 3.48 eV below the conduction-band bottom. The charge of +1 may not be stable at all, since the state at a charge of −1 may lie lower.", "Counting from the valence-band top, the study from r²SCAN's energies, in the same gap, has (+2/+1) at 0.10 eV; (+1/−1) unsettled at 0.11 eV; (−1/−2) at 0.36 eV. That study's energy at a charge of −1 isn't plain r²SCAN's, whose self-interaction tends to spread a carrier. The trapped hole's energy is taken from its orbital, as calculated in the same structure without that carrier. Not all of that study's levels are settled.", "At a charge of −2, its 9 nearest O (at first 2.68 to 2.89 Å away) move about 0.05 Å outwards. At a charge of +1, with one unpaired electron and 87% of the atoms' spin on two O, one O atom nearby moves 1.3 Å towards the site, and then has 1 O at 1.35 Å. At a charge of +2, one O atom nearby moves 1.4 Å towards the site, and then has 2 O at 1.46 Å.", "At a charge of +1, HSE06 leaves a force of 1.4 eV/Å, net of any in the perfect cell, on an atom, so that state might gain up to some tenths of an eV by relaxing. With self-interaction taken out, the study in r²SCAN traps a hole 0.36 eV from the valence-band top, at a charge of −1. Methods can differ by half an eV or more on such a carrier, even on one structure.", "At a charge of 0 or above, the vacancy's holes can bond the anions around it in many ways. So further starting structures brought those anions together, or moved one towards the empty site. The most promising new structures, if any, were also relaxed in r²SCAN, and count where it finds them clearly lower. A still lower one isn't ruled out. That near the valence-band top, and at so high a charge, (+2/+1) may not lie in the gap at all, given the error of the correction for the cell's size.", "These further numbers aren't settled. A state at a charge of −1 isn't counted, since a carrier is bound less than in r²SCAN with its self-interaction taken out. If it is counted, then by HSE06's own states, at +2, +1, 0, −1 and −2, the metastable (−1/−2) lies 0.24 eV above the valence-band top, and (+1/−2) lies 0.26 eV above the valence-band top."]}, "run_times": {"this_property": ["Our DFT code, r²SCAN single point (23 atoms, 40 k-points): 15 s on 4 vCPUs (AMD EPYC).", "Our DFT code, HSE06 single point with band energies (23 atoms, 54 k-points, bands at 3 k-points): 2.7 min on 16 vCPUs (AMD EPYC).", "Our DFT code, r²SCAN single point with band energies (23 atoms, 64 k-points, bands at 4 k-points): 16 s on 4 vCPUs (AMD EPYC).", "Our DFT code, r²SCAN DFPT Γ-point phonons, permittivity and Born charges with their ground state (23 atoms, 40 k-points, further k-points of its own for the field's response): 78 s on 16 vCPUs (AMD EPYC).", "pydefect, finite-size charge corrections, 39 runs: 2 to 6 s each on 4 vCPUs, summing to 1.9 min.", "Its runs, timed or not, include those on the perfect crystal, and the semilocal search for the defect's structures."]}}